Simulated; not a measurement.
{"formula": "CuAlSeS", "space_group": "I2_12_12_1", "property": "point defect", "of": {"defect": "F on S's site"}, "method": {"name": "r²SCAN supercell at one k-point, searched from several starting structures in PBEsol, corrected for its size, and set against HSE06's band edges", "program": "VASP 6.6.1, with our DFT code for the band edges and the permittivity, and pydefect 0.10.1 for the correction"}, "notes": ["Charges from +1 to −1 were calculated, in a supercell of 48 atoms whose images lie 10.2 Å apart. There, at one mean-value k-point, away from Γ, VASP relaxed ten defect structures with PBEsol, and then, with r²SCAN, the best at each charge that the defect held. A relaxation stops, often at its first step in the second functional, once it is predicted to gain under 4 meV more in the first or 8 meV in the second, and that gain is counted. One that runs out of steps may have up to 50 meV left. The size correction (after Kumagai and Oba) uses a static permittivity of 8.3 to 8.6 by axis.", "F₂ is taken as no richer than at 1000 K and 1 bar, and all else is at 0 K.", "The remaining notes are on the crystal's structure and ground state.", "r²SCAN puts Cu's and Ag's filled d levels too high, so such a compound's gap is typically 0.6 to 1.1 eV too narrow, and can close."], "caution": "Some of these results are doubtful; see the notes after them.", "structure": {"cell": {"a": 5.447, "b": 5.436, "c": 10.765}, "sites": [["Cu", "4c", 0, 0.25, 0.1395], ["Al", "4c", 0, 0.25, 0.6297], ["Se", "4b", 0.25, 0.4978, 0], ["S", "4a", 0.2614, 0, 0.25]], "relaxed_in": "r²SCAN", "starting_structure": "a calculated one from the Materials Project"}, "values": {"host_band_gap_eV": 2.62, "stable_charges": [1, -1], "transition_levels": [{"charges": "+1/-1", "above_valence_band_eV": 1.94, "below_conduction_band_eV": 0.69}], "formation_energy_with_fermi_level_at_valence_band_top_eV": {"+1": 0.68, "0": 2.8, "-1": 4.55}, "formation_energy_with_fermi_level_in_mid_gap_eV": 1.99, "growth_for_these_energies": {"favours_the_defect": "most", "chemical_potentials_from_elements_at_0_K_eV": {"F": -4.82, "S": -1.43}, "in_equilibrium_with": ["the phases into which the crystal would decompose, in its place", "elemental Cu", "solid CuAlS₂ from the Materials Project", "solid CuAlSe₂ from the Materials Project", "solid AlF₃ from the Materials Project", "solid CuAl₅Se₈ (structure by analogy)"]}, "capture_of_a_carrier": {"charge_before": -1, "captures": "hole", "zero_phonon_line_eV": 1.75, "relaxation_energy_eV": 0.44, "mean_phonon_energy_meV": 26, "huang_rhys_factor": 16.7, "classical_barrier_to_nonradiative_capture_eV": 0.99, "emission_peak_if_radiative_eV": 1.31, "emission_width_at_300_K_eV": 0.37}}, "ground_state": {"method": "r²SCAN", "program": "our DFT code", "energy_above_hull_meV_per_atom": 9, "magnetic_order": "none"}, "notes_on_the_results": {"notes": ["Aligned by the mean electrostatic potential, HSE06's valence-band top lies 0.76 eV below r²SCAN's, and its conduction-band bottom 0.03 eV above r²SCAN's, whose gap is 1.83 eV with the supercell's settings. Unless it is said below, a deep level stays put while those edges move, so its depth changes by that edge's shift.", "The level (+1/−1) takes more than one electron at once (negative U), and there the charge 0 lies 0.19 eV higher.", "At a charge of +1, it has 2 Al at 1.86 Å, where S had 2 Al at 2.28 Å and 2 Cu at 2.30 Å (of which 2 Cu are now 3.60 to 3.66 Å away), and lies 0.8 Å off the site, and 2 Cu atoms have moved 0.7 to 0.8 Å away from the defect's site. At a charge of −1, it has 2 Al at 1.70 to 2.46 Å, where S had 2 Al at 2.28 Å and 2 Cu at 2.30 Å (of which 2 Cu are now 2.98 to 3.09 Å away), and lies 0.9 Å off the site, and one Cu atom has moved 0.9 Å off its site.", "These energies put the crystal 9 meV per atom above its competing phases of other formulas, which is within the functional's error, so it is taken as level with them, which narrows the chemical potentials' range or fixes them.", "At a charge of −1 the defect can capture a hole from the valence-band top, which frees 1.75 eV. The atoms then move, by 4.8 amu^½ Å in mass-weighted distance, and give 0.44 eV to phonons, so the emission peaks at 1.31 eV. Of that relaxation, 0.06 eV is the correction for the cell's size, mostly for the ions' polarisation beyond it. The motion and its forces are only those within the cell. By the forces that set off that motion, the phonons' mean energy is 26 meV, and so the Huang–Rhys factor is 17. That makes the band 0.25 eV wide at half its height in the cold, and 0.37 eV at 300 K. The two states' parabolas cross 0.99 eV up, which is the classical barrier to capture without light. Any error in HSE06's gap passes into these energies. This capture is at the level (0/−1), 1.75 eV above the valence-band top and 0.87 eV below the conduction-band bottom. That isn't among the levels above, since the state at a charge of 0 misses being stable by 0.19 eV where it comes nearest. In that state, with one unpaired electron and 54% of the atoms' spin on one Cu, one Al and one Se, it has 2 Al at 1.77 to 1.97 Å, where S had 2 Al at 2.28 Å and 2 Cu at 2.30 Å (of which 2 Cu are now 3.03 to 3.46 Å away), and lies 0.9 Å off the site, and one Cu atom has moved 1.2 Å off its site. Stiff modes rule the phonons' mean energy, so the Huang–Rhys factor is a lower bound. In our tests in GaN, this method's emission peaks were 0.15 to 0.9 eV too low.", "Not every starting structure settled in the search for a distortion that traps an electron at a charge of +1, so a lower state at a charge of 0 may have been missed.", "These further numbers aren't settled. At a charge of 0 the search for a trapped electron found one that is bound by 0.25 eV, but its atoms hadn't come to rest. The distortion that traps the electron costs 0.80 eV, so that its light would peak at 1.57 eV.", "Only the nearest neighbours are listed, so longer bonds may be left out. HSE06 often makes so wide a gap too narrow, by a few tenths of an eV or, in the widest, by over 2 eV, so levels may lie further from one edge or both than is given, and one just inside the true gap may be missed. The edges' error also passes into the formation energies of charged states, and of those with a shallow or localised carrier."], "on_the_method": {"known_error": "Twenty donors' levels were 0.15 eV from measured ones on average, but the seven deeper than 0.1 eV were 0.4 off and the worst 1.4; formation energies were 0.5 eV off for Schottky and Frenkel pairs, nearly all in halides, and a like calculation of neutral oxygen vacancies was 0.8 eV off."}}, "run_times": {"this_property": ["Our DFT code, r²SCAN single point (8 atoms, 72 k-points): 6 s on 4 vCPUs (AMD EPYC 9R45).", "Our DFT code, HSE06 single point with band energies (8 atoms, 75 k-points, bands at 3 k-points): 55 s on 16 vCPUs (AMD EPYC).", "Our DFT code, r²SCAN single point with band energies (8 atoms, 128 k-points, bands at 4 k-points): 11 s on 4 vCPUs (AMD EPYC).", "Our DFT code, r²SCAN DFPT Γ-point phonons, permittivity and Born charges with their ground state (8 atoms, 96 k-points, further k-points of its own for the field's response): 32 s on 16 vCPUs (AMD EPYC).", "pydefect, finite-size charge corrections, 13 runs: 2 s each on 4 vCPUs (AMD EPYC), summing to 26 s.", "Its runs, timed or not, include those on the perfect crystal, and any on an element, but not those behind its hull of competing phases."]}}